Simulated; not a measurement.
{"material": "amorphous Si₃₀Ga₂₆Zn₂₅W₁₉ oxide", "nominal_atomic_percent": {"Ga": 9.25, "O": 64.41, "Si": 10.68, "W": 6.76, "Zn": 8.9}, "how_its_cells_were_made": "The learned potential PET-MAD-S 1.6 cooled 6 melts of about 101 atoms (starting temperature 3700 to 4200 K) at 80 to 92 K/ps, with its pressure corrected to DFT's, to 45% of their starting temperature, and then to 300 K in a few ps. VASP, in r²SCAN+rVV10 without spin, then relaxed each glass's atoms and volume at 0 K. Springs kept the hot anions from pairing. So fast a quench leaves more disorder than a real glass has, and the composition may really crystallise or unmix.", "cell": "Number 4 of 6. One cell's values scatter about the glass's.", "atoms_in_the_cell": {"Ga": 10, "O": 64, "Si": 11, "W": 6, "Zn": 9}, "structure": {"method": "A learned potential's quench, last relaxed in r²SCAN+rVV10 by our DFT code.", "cubic_cell_side_angstrom": 11.116, "positions_angstrom": {"Ga": [[3.46, 2.31, 3.39], [0.19, 1.74, 7.69], [8.36, 7.78, 8.68], [2.95, 7.99, 9.39], [6.57, 10.95, 8.53], [9.07, 0.54, 3.14], [10.52, 4.35, 0.94], [4.52, 7.47, 5.01], [9.32, 9.92, 10.63], [9.27, 5.22, 6.76]], "O": [[1.8, 1.66, 3.33], [4.33, 10.3, 0.73], [4.58, 5.54, 0.08], [6.31, 0.46, 10.29], [5.53, 8.43, 3.74], [0.8, 0.1, 8.1], [5.34, 7.77, 6.61], [3.85, 6.56, 2.43], [3.82, 4.0, 2.73], [2.11, 6.5, 6.65], [3.26, 7.89, 0.37], [8.09, 1.06, 1.61], [3.43, 1.31, 7.91], [7.88, 3.85, 6.35], [3.13, 4.35, 7.76], [5.41, 2.83, 7.35], [2.94, 8.41, 5.06], [0.76, 3.39, 1.58], [4.93, 10.24, 7.99], [5.78, 7.71, 0.89], [8.26, 7.16, 1.63], [4.81, 7.83, 9.17], [4.22, 5.7, 4.77], [7.75, 9.28, 0.14], [7.01, 9.03, 8.35], [6.37, 5.14, 8.32], [3.6, 1.59, 10.63], [10.74, 10.45, 3.24], [9.03, 0.59, 10.27], [0.5, 4.97, 7.97], [7.34, 9.3, 5.63], [7.6, 6.34, 4.28], [6.7, 5.08, 1.78], [9.16, 4.55, 8.46], [8.09, 3.7, 3.61], [8.05, 9.95, 2.95], [7.65, 0.74, 7.4], [6.15, 2.51, 0.5], [7.52, 6.91, 10.14], [9.88, 5.31, 2.37], [4.51, 1.45, 2.13], [9.66, 10.31, 6.3], [2.29, 6.34, 9.31], [10.27, 2.01, 3.26], [1.86, 9.78, 1.69], [1.53, 2.55, 6.6], [0.36, 0.82, 1.27], [2.4, 9.69, 10.12], [1.73, 5.46, 3.64], [8.78, 6.97, 7.1], [10.45, 9.48, 0.92], [3.86, 2.46, 5.18], [10.21, 4.85, 5.29], [10.07, 7.77, 4.1], [11.0, 2.73, 9.17], [2.7, 8.82, 7.72], [7.48, 2.65, 9.35], [9.75, 8.89, 9.17], [8.24, 0.81, 4.76], [5.56, 0.07, 4.35], [9.89, 1.82, 6.47], [9.03, 3.22, 0.4], [10.8, 5.12, 10.48], [0.57, 8.63, 6.33]], "Si": [[7.34, 7.76, 0.44], [4.41, 6.87, 0.99], [2.09, 8.11, 6.38], [0.37, 10.41, 1.77], [0.56, 2.03, 2.39], [2.94, 9.5, 0.52], [8.81, 0.57, 6.26], [10.64, 4.3, 9.11], [2.01, 5.55, 7.94], [5.43, 8.68, 7.9], [3.3, 5.42, 3.47]], "W": [[7.98, 1.85, 11.11], [6.59, 9.83, 4.12], [8.05, 5.31, 2.91], [3.29, 2.7, 6.87], [4.89, 0.97, 0.42], [6.94, 3.55, 7.85]], "Zn": [[10.83, 9.69, 7.77], [9.57, 3.06, 4.83], [5.66, 6.15, 9.72], [0.02, 6.03, 4.05], [10.78, 9.44, 4.89], [8.5, 7.73, 5.35], [5.17, 4.05, 1.3], [9.38, 8.47, 2.43], [2.67, 10.73, 8.36]]}}, "density": {"method": "The volume that VASP's r²SCAN+rVV10 gave after the learned potential's quench.", "known_error": "It was 4% from the measured density (root mean square) in 45 oxide glasses and dense films.", "g_per_cm3": 4.5}, "thermal_conductivity": {"method": "Calculated by the harmonic theory of Allen and Feldman, in r²SCAN+rVV10 without spin, by our plane-wave PAW DFT code. That relaxed the cell's atoms again at its volume, to 0.003 eV/Å, and found its force constants by perturbation theory, at 500 eV and Γ. They were interpolated to 4×4×4 wavevectors, with the long-ranged forces of the Born charges. A mode's diffusivity sums its couplings to the others by the heat flux, and we gave that sum's delta function a Gaussian's standard deviation of 1.2 meV, which is four spacings of the lower half of the modes. The modes have Bose–Einstein statistics, and the structure is frozen at every temperature. Anharmonicity, the long free paths of sound waves, any electrons' heat and a film's interfaces are left out.", "known_error": "It usually reads low, and it failed its check on films. For about 55 bulk oxide glasses at room temperature, it gave a median 0.8 of the measured value, and 0.65 to 1.1 for eight in ten. About a quarter of those were measured as diffusivities, which we multiplied by our own heat capacities. For 19 oxide and nitride films the median was 0.8 too, but that range was 0.5 to 1.6, and it predicted the changes between one laboratory's films no better than assuming none. In–Zn and In–Ga–Zn oxides read 0.45 to 0.75, and no oxide of Hf or Zr could be checked. Other temperatures are nearly unchecked, and the cold values can be much lower still, as Si₃N₄'s was at 100 K.", "at_300_k_w_per_m_k": 0.572, "along_x_y_and_z_at_300_k_w_per_m_k": [0.546, 0.596, 0.573], "by_temperature_w_per_m_k": {"100 K": 0.348, "150 K": 0.442, "200 K": 0.501, "250 K": 0.541, "300 K": 0.572, "400 K": 0.613, "500 K": 0.638, "600 K": 0.654}}, "dielectric_response": {"method": "Perturbation theory in r²SCAN+rVV10 by our DFT code, on a shifted 2×2×2 mesh, with the ions' part from the harmonic modes at Γ. One soft mode can dominate that part in a cell.", "known_error": "These weren't themselves checked against measurements. In 356 oxide cells both constants were a median 2% above those of a method in VASP, whose static constant erred by about 25% against measured oxides. That one was 1.6 to 1.8 times too high for five of nine films with much La or Zr, and only 0.4 to 0.6 of the four highest measured constants, those of Nb₂O₅, SrTa₂O₆, LaLuO₃ and a bismuth borate.", "electronic_dielectric_constant": 3.03, "static_dielectric_constant": 7.87, "mean_born_charges_e": {"Ga": 2.99, "O": -1.79, "Si": 3.27, "W": 4.84, "Zn": 2.16}}, "run_times": ["r²SCAN+rVV10 relaxation, perturbation theory with a field and Allen–Feldman sums in our DFT code (100 atoms): 504 s on 16 vCPUs (AMD EPYC)."]}